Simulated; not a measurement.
{"step": "CH3CH* → CH3C* + H*", "face": "Ru(10-11)", "about": "Part of a network of reactions for the thermal atomic layer deposition of Ru on itself. The slab was cut from the crystal at rev-vdW-DF2's lattice (a = 2.711, c = 4.276 Å), and is 6.5 Å thick, with its lowest 50% of atoms held. In rev-vdW-DF2 its surface energy is 10% above that of the lowest face that was tried, (0001). In rev-vdW-DF2's tests of this slab with Cl, CO and an adatom, a finer k-mesh than the energies' moved an energy of adsorption by up to 0.02 eV (1.0%), a wider cell (where the site was the same) by 0.008 eV (0.4%), and more held layers by 0.09 eV (4.8%), where the percentages are of those energies' mean size.", "method": "Plane-wave PAW DFT in our DFT code. rev-vdW-DF2 made the structures and vibrations, from starts that learned potentials proposed, and r²SCAN+rVV10, optB88-vdW and RPBE are single points on those structures. optB88-vdW is close kin to rev-vdW-DF2, so their agreement shows little, and RPBE has no dispersion, so it binds large fragments too weakly. A star marks what is adsorbed. Each fragment is alone in its cell on a clean face, where a film that grows is crowded and rough. Energies are electronic, with no zero-point energy unless they say so. The slab is Ru56, with its lowest 28 atoms held, in a cell of 0.93 nm² by 22.5 Å, with a dipole correction. Its k-mesh is 2×2 shifted for structures and 3×3 for energies, which are extrapolated from a Gaussian smearing of 0.2 eV. Each energy had a search for lower electronic states. rev-vdW-DF2's also tested for a magnet, and the other methods have spin only where it found one. Wavenumbers are with the slab held still, so by the reduced mass the stretch of a bond to one of its atoms is too low, by up to about half where that atom is much the lighter. Reactants and products are each at their lowest found, and apart, from runs that aren't among those timed here. Atoms count as bonded within 1.22 times the sum of their covalent radii plus 0.1 Å, and hollows of different stacking aren't told apart.", "search": "The learned potential PET-MAD began 18 scans and 40 guesses with the bonds half made, and refined the lowest, which it also tried at 24 other places. Another learned potential climbed from 32 copies of the lowest tops. DFT tried 4 of the lowest paths, and a lower one may exist. Moves between sites and conformers are taken to be faster than the step. One calculator jumped between all these structures, which is the likely cause of any warning on its trajectory's energy.", "known_errors": ["Against 15 barriers of small molecules on Ru, Rh, Ir and NiAl, derived from measurements (three are those of functionals that match molecular beams, one of them RPBE), the mean absolute error was 0.41 eV (46% of the mean size) in rev-vdW-DF2, 0.50 (55%) in r²SCAN+rVV10, 0.35 (39%) in optB88-vdW and 0.16 (18%) in RPBE. On average rev-vdW-DF2 put the 7 from the gas 0.56 eV (77%) too low, the 5 splittings on the surface 0.29 eV (31%) too low and the 3 recombinations 0.28 eV (22%) too high. In rev-vdW-DF2, 29 differences between them of over 0.2 eV (0.87 on average) were 58% off, and 86% had the right sign. So rev-vdW-DF2 missed our pass mark (0.2 eV and 25%, with differences under 50% off and 85% right in sign). RPBE met it. Trends between faces are barely tested. No measured case had a halogen, a precursor or a large ligand, or was on Mo or a silicide.", "A random 162 steps were searched again on PET-MAD alone, about three times as hard and from another seed. In rev-vdW-DF2 its top was over 0.1 eV lower (about 14% of a typical barrier) in 24, and that much higher in 11. Only 10 of the lower ones were converged saddles that lead to the products, and those were at most 0.5 eV lower.", "As a test of the program alone, VASP made r²SCAN+rVV10 single points on the same structures for 1099 steps of smaller fragments without spin. Its barriers differed from our DFT code's by a mean 0.004 eV (0.6% of their mean size), and by at most 0.03."], "outcome": "The top is a saddle that was converged on DFT's forces, with a negative curvature along its mode. DFT relaxations from its two sides gave the structures before and after it. Those could stop at 0.05 eV/Å, so either may be a shelf and no true minimum.", "top_above_the_reactants_eV": {"rev-vdW-DF2": 0.06, "r²SCAN+rVV10": 0.05, "optB88-vdW": 0.07, "RPBE": 0.07, "range": "0.02 eV, of values near zero (0.02 eV without RPBE)"}, "reaction_energy_eV": {"rev-vdW-DF2": -0.93, "r²SCAN+rVV10": -1.03, "optB88-vdW": -0.88, "RPBE": -0.8, "range": "0.23 eV, 25% of their mean size (0.15 eV without RPBE)", "signs": "agree"}, "rates": {"about": "By transition-state theory, at kT/h over the highest in free energy of the top and the two sides, with no tunnelling, diffusion or count of equivalent paths. Where two fragments meet, a constant is per site, and is to be multiplied by both coverages. The adsorbate's atoms vibrate harmonically on a rigid slab, with imaginary modes and those under 50 cm⁻¹ raised to that, which understates the entropy of what is loosely bound.", "°C": [200, 300, 400], "forward": {"rev-vdW-DF2_zero_point_change_to_the_top_eV": -0.08, "rev-vdW-DF2_prefactor_over_the_top_at_300_°C_per_s": "7.6e+12", "log10_rate_constant_per_s": {"rev-vdW-DF2": [13.0, 13.1, 13.1], "r²SCAN+rVV10": [13.0, 13.1, 13.1], "optB88-vdW": [12.8, 12.9, 13.0], "RPBE": [12.8, 12.9, 13.0], "range": [0.2, 0.2, 0.1], "range_without_RPBE": [0.2, 0.2, 0.1]}}, "backward": {"rev-vdW-DF2_zero_point_change_to_the_top_eV": 0.0, "rev-vdW-DF2_prefactor_over_the_top_at_300_°C_per_s": "5.7e+12", "log10_rate_constant_per_s": {"rev-vdW-DF2": [2.1, 4.0, 5.3], "r²SCAN+rVV10": [1.1, 3.2, 4.7], "optB88-vdW": [2.5, 4.3, 5.6], "RPBE": [3.4, 5.1, 6.2], "range": [2.3, 1.9, 1.5], "range_without_RPBE": [1.4, 1.1, 0.9]}}}, "in_rev-vdW-DF2": {"apart": {"CH3CH*": "C to 3 Ru; H to 1 Ru", "CH3C*": "C to 4 Ru", "H*": "H to 3 Ru"}, "along_the_path": {"before": {"eV_against_the_top_on_the_structures_mesh": -0.05, "parting_C1–H2_Å": 1.25, "bonded": "C to 3 Ru; H to 1 Ru"}, "top": {"eV_against_the_top_on_the_structures_mesh": 0.0, "parting_C1–H2_Å": 1.51, "bonded": "C to 3 Ru; H to 1 Ru"}, "after": {"eV_against_the_top_on_the_structures_mesh": -0.62, "parting_C1–H2_Å": 2.62, "bonded": "C to 3 Ru; H to 2 Ru"}}, "at_the_top": {"bonds_to_the_slab_Å": {"C1–Ru(s)": [2.04, 2.04, 2.12], "H2–Ru(s)": [1.66]}, "own_bonds_Å": {"C1–C3": 1.51, "C3–H4": 1.1, "C3–H5": 1.1, "C3–H6": 1.1}, "bader_charge_e": -0.39, "bader_charges_e": {"C1": -0.46, "H2": -0.04, "C3": 0.04, "H4": 0.03, "H5": 0.03, "H6": 0.03}, "work_function_eV": {"clean": 5.2, "with_it": 4.74}, "d_band_centre_of_the_bonded_atoms_when_clean_eV": -1.38, "largest_move_of_a_slab_atom_Å": 0.08, "wavenumbers_cm-1": "639i 124 165 174 322 339 445 487 963 986 1075 1334 1410 1413 1915 2916 2975 2998", "structure_Å": "C1 0.00 0.00 1.35; H2 -1.51 0.02 1.44; C3 0.18 0.00 2.84; H4 1.26 -0.01 3.08; H5 -0.27 -0.90 3.30; H6 -0.27 0.89 3.30; Ru(s) -1.43 0.00 -0.22; Ru(s) 0.81 1.36 0.06; Ru(s) 0.80 -1.36 0.06"}}, "run_times": ["a search for a fragment's poses with the learned potential PET-MAD (62 atoms): 131 s on 16 vCPUs (AMD EPYC).", "a search for a step's saddles with the learned potential PET-MAD (62 atoms): 314 s on 16 vCPUs (AMD EPYC).", "rev-vdW-DF2 search for a saddle and its ends in our DFT code, with the learned potential PET-MAD choosing the steps (62 atoms): 483 s on 16 vCPUs (AMD EPYC).", "rev-vdW-DF2 relaxation of a slab in our DFT code (56 atoms): 27 s on 16 vCPUs (AMD EPYC).", "rev-vdW-DF2 single point on a slab in our DFT code, with a search for lower electronic states, 3 runs (56 to 62 atoms): 19 to 240 s each on 16 vCPUs (AMD EPYC).", "r²SCAN+rVV10 single point on a slab in our DFT code, with a search for lower electronic states, 2 runs (56 to 62 atoms): 134 to 180 s each on 16 vCPUs (AMD EPYC).", "optB88-vdW single point on a slab in our DFT code, with a search for lower electronic states, 2 runs (56 to 62 atoms): 45 to 77 s each on 16 vCPUs (AMD EPYC, Intel Xeon).", "RPBE single point on a slab in our DFT code, with a search for lower electronic states, 2 runs (56 to 62 atoms): 37 to 65 s each on 16 vCPUs (AMD EPYC, Intel Xeon).", "searches for saddles and their ends with a learned potential, and not DFT (62 atoms): 23 s on one shared H100.", "rev-vdW-DF2 force constants of an adsorbate by finite differences in our DFT code (62 atoms): 871 s on 16 vCPUs (Intel Xeon)."]}